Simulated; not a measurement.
{"formula": "Ta2PdPt9", "space_group": "P4/mmm", "property": "Bader charges", "method": {"name": "r²SCAN, with Bader's analysis of the density", "program": "our DFT code", "known_error": "In our tests on over 100 crystals, our DFT code's and VASP's mean charges of an element differed by 0.01 e in the median, and by about 0.3 e at most, in perchlorates, where our DFT code's match a calculation with all the electrons."}, "notes": ["Sites are numbered by element in the order of the structure's list, and are given only where an element's atoms differ by 0.05 e or more.", "A Bader charge is not an oxidation state: in a salt it's usually smaller, and in an alloy it also counts how the atoms share the space.", "Our own script averages the atoms' charges, and gives any maximum of the density on a bond between two like atoms of a non-metal or metalloid to those atoms.", "Electrons between the atoms, as in an electride, count as an atom's unless the density has a maximum there.", "The values leave out spin–orbit coupling."], "values": {"mean_charges_e": {"Ta": 1.87, "Pd": 0.07, "Pt": -0.42}, "charges_of_unlike_sites_e": {"Pt1": -0.15, "Pt2": -0.55, "Pt3": -0.54, "Pt4": -0.37}, "mean_basin_volumes_Å3": {"Ta": 11.6, "Pd": 14.4, "Pt": 16.5}}, "structure": {"cell": {"a": 3.963, "c": 11.839}, "sites": [["Ta", "2g", 0, 0, 0.3243], ["Pd", "1a", 0, 0, 0], ["Pt", "1c", 0.5, 0.5, 0], ["Pt", "2e", 0, 0.5, 0.5], ["Pt", "2h", 0.5, 0.5, 0.3366], ["Pt", "4i", 0, 0.5, 0.1724]], "relaxed_in": "r²SCAN", "starting_structure": "a calculated one from the Alexandria database"}, "ground_state": {"method": "r²SCAN", "program": "our DFT code", "energy_above_hull_meV_per_atom": 6, "magnetic_order": "none"}, "run_times": {"this_property": ["Our DFT code, r²SCAN single point with Bader charges (12 atoms, 486 k-points): 34 s on 4 vCPUs (AMD EPYC)."]}}